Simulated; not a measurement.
{"formula": "Bi2Ga4O9", "space_group": "Pbam", "property": "vacancy", "of": {"defect": "O vacancy", "site": ["O", "8i", 0.1301, 0.7929, 0.2433], "charge": 0}, "method": {"name": "r²SCAN supercell, relaxed in a fixed cell", "program": "dft", "known_error": "In 25 pure metals the vacancy's energy was 0.3 eV from the measured one on average and up to 1.1 eV off, and O's in twelve oxides 0.8 eV and up to 1.9; no alloy or metallic compound was checked, and of magnetic compounds only two oxides, whose O vacancies were 0.3 and 0.9 eV too high."}, "notes": ["It is in a supercell of 120 atoms that repeats every 11.8 Å.", "In the compound the chemical potential of O is at most its element's, and wherever it is lower, the vacancy costs less by as much.", "Only the neutral defect was calculated, though in a crystal with a gap a charged one may cost less.", "An element's sites are numbered in the order in which the structure lists them.", "The values leave out spin–orbit coupling.", "The remaining notes are on the crystal's structure and ground state.", "With spin–orbit coupling a gap in r²SCAN is usually too narrow, so it needn't be nearer the real one than the gap without."], "caution": "The crystal's structure or ground state is in some doubt; see the notes after the results.", "structure": {"cell": {"a": 7.965, "b": 8.311, "c": 5.906}, "sites": [["Bi", "4g", 0.1748, 0.3297, 0], ["Ga", "4e", 0, 0, 0.2582], ["Ga", "4h", 0.1493, 0.6632, 0.5], ["O", "2d", 0, 0.5, 0.5], ["O", "4g", 0.1473, 0.0685, 0], ["O", "4h", 0.1321, 0.0926, 0.5], ["O", "8i", 0.1301, 0.7929, 0.2433]], "relaxed_in": "r²SCAN", "starting_structure": "a measured one from the Crystallography Open Database"}, "values": {"formation_energy_with_its_atom_put_in_its_element_eV": 4.15, "the_same_with_no_atom_moved_eV": 4.84, "element_as": "O₂ molecules", "change_of_net_moment_muB": 0.0}, "ground_state": {"method": "r²SCAN", "program": "dft", "energy_above_hull_meV_per_atom": 0, "magnetic_order": "none"}, "notes_on_the_results": {"notes": ["Of the sites that DFT relaxed, the cheapest is O4.", "Relaxing moves the nearest atoms: 2 Ga by between 0.23 Å inwards and 0.29 Å outwards; 1 Bi by 0.37 Å inwards. The distances that shorten by 0.4 Å or more, to under 3.6 Å, are 1 Bi–Ga from 3.55 to 2.94 Å and 3 Bi–O from 3.56 to 3.14 Å.", "The crystal's gap in r²SCAN is 3.43 eV, and the vacancy leaves 2.0 electrons in it, about 1.2 eV above the valence band.", "The vacancy is set against the supercell relaxed without it, which lies 0.02 eV under the undistorted crystal. A learned potential (PET-OMat) finds the crystal itself ready to distort, as DFT does, so DFT started from the undistorted crystal. Other minima weren't looked for, and one may be lower. Also relaxed: O1, 0.15 eV higher (its largest move is Ga's 0.30 Å, its shortest new contact is Ga–Ga at 3.01 Å and its highest filled level lies about 0.6 eV above the valence band); O2, 0.38 eV higher (its largest move is Bi's 0.44 Å and its highest filled level lies about 1.9 eV above the valence band); O3, 0.74 eV higher (its largest move is Ga's 0.40 Å, its shortest new contact is Ga–Ga at 3.01 Å and its highest filled level lies about 1.3 eV above the valence band).", "The remaining notes are on the crystal's structure and ground state.", "The ground state's band edges weren't searched for again with spin–orbit coupling, so its gap with that may be too wide.", "Without spin–orbit coupling, a wide gap in r²SCAN of an oxide of Bi is typically within about 10% of the measured edge of absorption."]}, "run_times": {"this_property": ["The learned potential PET-OMat, relaxations of a supercell with a vacancy (119 atoms, 4 defect positions): 2.0 min on 16 vCPUs (AMD EPYC).", "r²SCAN relaxation in a fixed cell, 5 runs (4 k-points): from 46 s (119 atoms, 6 steps) to 68 s (119 atoms, 8 steps) on 16 vCPUs (AMD EPYC), summing to 4.6 min.", "r²SCAN single point, 11 runs: from 29 s (119 atoms, 4 k-points) to 93 s (119 atoms, 16 k-points) on 16 vCPUs (AMD EPYC), summing to 11 min.", "r²SCAN single point (30 atoms, 64 k-points): 26 s on 4 vCPUs (AMD EPYC).", "Together these used 4.6 vCPU-hours.", "Its runs, timed or not, include those on the perfect crystal, but not any shared ones behind its element's energy."]}}